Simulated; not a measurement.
{"formula": "La2Pd4InGa", "space_group": "P-3m1", "property": "relaxed structure and formation energy", "method": {"name": "r²SCAN", "program": "dft", "known_error": "On alloys and other crystals with few anions or none in our tests, it missed measured formation enthalpies by 0.05 eV per atom and volumes by 1.5% on average. Its competing phases and elements may have used any of our builds. Put on one zero, their energies agreed within 0.13 meV per atom in nine of ten, but about one magnetic run in fifty ended in another state."}, "notes": ["A learned potential took the relaxation's first steps, and DFT finished it. No distortion of lower symmetry was looked for, except any that an order of spins or orbitals brings, so the crystal may be unstable against one.", "The hull is built from a list of measured and predicted phases of these elements, in the same method. Most of those were relaxed by a learned potential and then loosely by DFT, which in a few left the potential's cell as it was.", "In our tests the cohesive energies of 22 transition metals missed by 0.4 eV per atom on average, and a compound carries its elements' errors in proportion.", "The states at the Fermi level are averaged over about 0.1 eV.", "A label such as Pd1 counts that element's sites, in the structure's order.", "Our list of phases has no other structure of this formula, so none was compared."], "structure": {"cell": {"a": 4.558, "c": 9.497}, "sites": [["La", "2d", "1/3", "2/3", 0.2548], ["Pd", "2d", "1/3", "2/3", 0.568], ["Pd", "2d", "1/3", "2/3", 0.9226], ["In", "1a", 0, 0, 0], ["Ga", "1b", 0, 0, 0.5]], "relaxed_in": "r²SCAN", "before_relaxation": {"source": "a calculated one from the Open Quantum Materials Database", "space_group": "P-3m1", "cell": {"a": 4.594, "c": 9.463}, "sites": [["La", "2d", "1/3", "2/3", 0.2549], ["Pd", "2d", "1/3", "2/3", 0.5709], ["Pd", "2d", "1/3", "2/3", 0.9197], ["In", "1a", 0, 0, 0], ["Ga", "1b", 0, 0, 0.5]]}}, "values": {"formation_energy_eV_per_atom": -0.845, "energy_above_hull_meV_per_atom": 29, "cohesive_energy_eV_per_atom": 4.53, "band_gap_eV": 0.0, "states_at_fermi_level_per_eV_per_atom": 0.48, "unenhanced_sommerfeld_coefficient_mJ_per_K2_per_mol_of_atoms": 1.12, "density_g_per_cm3": 8.63, "volume_Å3_per_atom": 21.36, "magnetic_order": "none", "dimensions_of_bonding": 3, "is_polar": false, "nearest_neighbours_Å": {"Pd–Ga": 2.71, "Pd–In": 2.73, "La–Pd": 2.97}, "neighbours": {"La": "8 Pd (1 at 2.97, 6 at 3.12 and 1 at 3.15 Å), 3 Ga at 3.51 Å and 3 In at 3.58 Å", "Pd1": "3 Ga at 2.71 Å, 4 Pd (3 at 2.93 and 1 at 3.37 Å) and 4 La (1 at 2.97 and 3 at 3.12 Å)", "Pd2": "3 In at 2.73 Å, 4 Pd (3 at 3.01 and 1 at 3.37 Å) and 4 La (3 at 3.12 and 1 at 3.15 Å)", "In": "6 Pd at 2.73 Å and 6 La at 3.58 Å [distorted icosahedron]", "Ga": "6 Pd at 2.71 Å and 6 La at 3.51 Å [distorted icosahedron]"}, "lowest_mixture_of_other_formulas": [{"formula": "LaPd2Ga", "space_group": "Pnma", "share_of_atoms": 0.5, "formation_energy_eV_per_atom": -0.898, "structure_is_from": "the Materials Project"}, {"formula": "LaPd2In", "space_group": "P6_3/mmc", "share_of_atoms": 0.5, "formation_energy_eV_per_atom": -0.85, "structure_is_from": "the Materials Project"}], "energy_above_that_mixture_meV_per_atom": 29}, "notes_on_the_results": {"notes": ["The formation energy is relative to double hcp La, fcc Pd (ferromagnetic in r²SCAN, unlike the real metal; the moments lower that metal by about 10 meV per Pd atom), tetragonal In and α-Ga.", "No lower state came from starting with parallel spins."]}, "run_times": {"relaxation_and_ground_state": ["The learned potential PET-MAD, first guess at the structure, which DFT may not use (8 atoms): 11 s on 4 vCPUs (AMD EPYC).", "r²SCAN single point, 5 runs (8 atoms): from 9 s (243 k-points, light settings) to 17 s (576 k-points) on 4 vCPUs (AMD EPYC), summing to 61 s.", "r²SCAN relaxation (8 atoms, 243 k-points, 6 steps): 22 s on 4 vCPUs (AMD EPYC).", "r²SCAN single point with band energies (8 atoms, 375 k-points, bands at 191 k-points): 10 s on 16 vCPUs (AMD EPYC).", "Together these used 8.9 vCPU-minutes."]}}